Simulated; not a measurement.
{"formula": "LaCrN2", "space_group": "Cmce", "property": "magnetic ground state among collinear orders", "method": {"name": "r²SCAN", "program": "dft", "known_error": "On metals of V to Ni other than oxides and halides in our tests, it told rightly whether a magnet has a net moment or is an antiferromagnet in 82 of 96, made strong magnets' net moments 14% too large on average, and gave moments to 13 of 22 that have no magnetic order. Its competing phases and elements may have used any of our builds. Put on one zero, their energies agreed within 0.13 meV per atom in nine of ten, but about one magnetic run in fifty ended in another state."}, "notes": ["The moments are spins alone, and a site's is that within a sphere whose radius is about 0.4 of its atom's shortest bond.", "Plain r²SCAN's moments in the antiferromagnetic metals that we tested were about right where the measured ones are large, but 1 to 2 μB too high where those are about 2 μB or less. Plain r²SCAN also gives moments, small or large, to many metals that have no magnetic order."], "caution": "Some of these results are doubtful; see the notes after them.", "structure": {"cell": {"a": 5.362, "b": 11.613, "c": 7.203}, "sites": [["La", "8f", 0, 0.1727, 0.0812], ["Cr", "8f", 0, 0.0627, 0.6495], ["N", "8e", 0.25, 0.3415, 0.25], ["N", "8f", 0, 0.1026, 0.3984]], "relaxed_in": "r²SCAN", "starting_structure": "a calculated one from the Alexandria database"}, "values": {"magnetic_order": "antiferromagnetic", "kind_of_order_is_decided_in_this_method": true, "net_moment_μB_per_formula_unit": 0.0, "site_moments_μB": {"Cr": [1.51, -1.51]}, "list_of_orders": [{"order": "the ground state's order (spins opposed in all of the Cr–Cr pairs at 2.60 Å, all at 3.09 Å and none at 5.52 Å)", "energy_meV_per_magnetic_atom": -68}, {"order": "spins opposed in all of the Cr–Cr pairs at 2.60 Å, all at 3.09 Å and all at 5.52 Å", "energy_meV_per_magnetic_atom": -57}, {"order": "spins opposed in all of the Cr–Cr pairs at 2.60 Å, none at 3.09 Å and none at 5.52 Å", "energy_meV_per_magnetic_atom": -54}, {"order": "spins opposed in all of the Cr–Cr pairs at 2.60 Å, half at 3.09 Å and half at 5.52 Å", "energy_meV_per_magnetic_atom": -51}, {"order": "parallel spins", "energy_meV_per_magnetic_atom": 0}]}, "ground_state": {"method": "r²SCAN", "program": "dft", "energy_above_hull_meV_per_atom": 99}, "notes_on_the_results": {"notes": ["By their coarse meshes of k-points, the list's energies can be several meV off.", "Spins are opposed in all of the Cr–Cr pairs at 2.60 Å and in all at 3.05 Å. The spins form (120) layers 1.0 Å apart, two up and two down.", "This is the lowest state found from 17 collinear starts. The list's distances and energies, per Cr, are from rougher runs with fewer k-points, on the structure relaxed from parallel spins. With the two compared states relaxed and with the full k-points, this state lies 80 meV per Cr below parallel spins. The list leaves out further states, from −33 up."]}}